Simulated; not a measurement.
{"formula": "BaEr2CuO5", "space_group": "Pnma", "property": "relaxed structure and ground state", "method": {"name": "B3LYP", "program": "our DFT code", "in_general": "The crystal is relaxed with density functional theory in our DFT code, a plane-wave PAW code, using B3LYP, a hybrid functional that was fitted to molecules, with a fifth of exact exchange, with spin. DFT starts from a learned potential's guess (PET-MAD or PET-OMat) where that lies near the starting structure, and from the starting structure too where the guess goes far. A few collinear magnetic orders are tried wherever a moment survives, and the relaxation keeps the starting symmetry unless such an order lowers it. All this is at 0 K, for perfectly ordered crystals, without zero-point energy, spin–orbit coupling, a Hubbard U or long-range dispersion forces. Here r²SCAN relaxes each crystal first and searches its magnetic orders. B3LYP then relaxes it again on a coarser k-mesh, and its energy is corrected to the usual mesh by the change that r²SCAN shows between the two. In HSE06, where we tested it, that leaves an error of about 2 meV per atom in an insulator, and up to 20 in a metal. Where both functionals give a crystal no moments and a gap of over 0.15 eV, and r²SCAN shows that the coarser mesh displaces its structure, that is corrected in the same way.", "caveats": ["Holding 4f in the core can leave false steps in formation energy against La and Lu, which keep it in the valence. We haven't measured them in B3LYP. A frozen 4f shell overstates the lanthanides' contraction. In our r²SCAN tests against measured cells, insulators' volumes were typically 2% too large with Pr or Nd and 1 to 2% too small with Dy to Tm, against 0.5% too large with Y, La or Lu.", "Our PAW files hold the 4f electrons of Er in the core, as those of a trivalent ion, so its 4f moments and levels are left out unless a method treats that shell by name."]}, "notes": ["Er is calculated as trivalent, with its 4f electrons held in the core, so their moment and levels are left out. Its PAW file is pslibrary's, regenerated by Quantum ESPRESSO 7.5's atomic code with an added f projector that was set by agreement with VASP.", "Holding 4f in the core can leave false steps in formation energy against La and Lu, which keep it in the valence. We haven't measured them in B3LYP. A frozen 4f shell overstates the lanthanides' contraction. In our r²SCAN tests against measured cells, insulators' volumes were typically 2% too large with Pr or Nd and 1 to 2% too small with Dy to Tm, against 0.5% too large with Y, La or Lu."], "values": {"volume_Å3_per_atom": 13.81, "density_g_per_cm3": 8.22, "band_gap_eV": 3.65, "least_direct_gap_eV": 3.67, "magnetic_order_without_4f_moments": "antiferromagnetic", "net_spin_moment_without_4f_moments_μB_per_formula_unit": 0.0, "largest_atomic_spin_moment_without_4f_moments_μB": 0.67}, "structure": {"cell": {"a": 12.17, "b": 5.669, "c": 7.208}, "sites": [["Ba", "4c", 0.0958, 0.25, 0.0688], ["Er", "4c", 0.2132, 0.25, 0.6136], ["Er", "4c", 0.4268, 0.25, 0.8956], ["Cu", "4c", 0.3394, 0.25, 0.2817], ["O", "4c", 0.4006, 0.25, 0.5855], ["O", "8d", 0.0695, -0.0054, 0.6585], ["O", "8d", 0.2286, 0.0037, 0.3558]], "relaxed_in": "B3LYP", "starting_structure": "a measured one from the Crystallography Open Database", "before_relaxation": {"space_group": "Pnma", "cell": {"a": 12.12, "b": 5.613, "c": 7.093}, "sites": [["Ba", "4c", 0.096, 0.25, 0.0719], ["Er", "4c", 0.2113, 0.25, 0.6164], ["Er", "4c", 0.427, 0.25, 0.8973], ["Cu", "4c", 0.3408, 0.25, 0.284], ["O", "4c", 0.4084, 0.25, 0.5609], ["O", "8d", 0.0834, 0.0063, 0.6685], ["O", "8d", 0.2197, 0.0004, 0.3371]]}}, "measured": ["Measured at an unlisted temperature: a = 12.120 Å, b = 5.613 Å and c = 7.093 Å (Kan et al., Journal of the European Ceramic Society 21, 2593, 2001; COD 1526526). The relaxed volume is 3.1% larger. In the measured cell, the relaxed fractional coordinates put every atom within 0.20 Å of its measured place. One Ba atom's 5 nearest O in the measured crystal lie at a mean of 2.73 Å, and in the relaxed one the same atoms lie at a mean of 2.85 Å. Either the calculation or the measurement may be at fault, since published coordinates are often much less sure than the cell."], "notes_on_the_results": {"notes": ["Relaxed BaEr₂CuO₅: space group Pnma, 36 atoms in the primitive cell, 13.81 Å³ per atom, 8.22 g/cm³", "Neighbours: Ba has 11 O at 2.62 to 3.31 Å and 2 Cu at 3.30 and 3.34 Å. Er1 has 7 O (3 at 2.29, 2 at 2.33 and 2 at 2.37 Å). Er2 has 7 O at 2.26 to 2.39 Å and 1 Cu at 2.98 Å. Cu has 5 O (2 at 1.98, 2 at 2.01 and 1 at 2.31 Å) and 2 Er at 2.84 and 2.98 Å [CuO₅ square pyramid]. O1 has 2 Er at 2.26 and 2.29 Å, 1 Cu at 2.31 Å and 3 Ba (1 at 2.62 and 2 at 2.84 Å). O2 and O3 have 1 Cu at 1.98 to 2.01 Å, 3 Er at 2.29 to 2.39 Å and 2 Ba at 2.97 to 3.31 Å. The shortest Er–Er distance is 3.30 Å, Ba–Er 3.58 Å and Ba–Ba 3.80 Å.", "DFT ends in this structure both from the starting structure and from a learned potential's guess. Those two relaxations were in r²SCAN, from whose result B3LYP went on.", "Formation energy: −2.997 eV per atom, from bcc Ba (space group Im-3m), hcp Er (space group P6_3/mmc), fcc Cu (space group Fm-3m) and O₂ molecules.", "Magnetism: antiferromagnetic, with no net moment. Spins are opposed in half of the Cu–Cu pairs at 5.08 Å and in all at 5.67 Å. The spins form alternating (011) layers, 4.5 Å apart. The moments within atomic spheres, whose radii are about 0.4 of each atom's shortest bond and so grow with it, are Cu ±0.67, O2 ±0.08, O3 ±0.08 μB. Er's 4f moment is left out, since its 4f electrons are held in the core. r²SCAN searched the magnetic orders from 14 collinear starts, and its best with opposed spins was then relaxed in B3LYP, as were parallel spins. In B3LYP it lies 8.8 meV per Cu below them. The hybrid's coarser k-mesh shifts r²SCAN's own difference between the two by 7 meV per Cu, and may shift the hybrid's by much of that. So that difference isn't given as the energy between orders. In r²SCAN itself, the best order with opposed spins lies 10.7 meV per Cu below parallel spins.", "r²SCAN had relaxed the crystal to 13.31 Å³ per atom.", "Band gap (B3LYP): 3.65 eV, indirect. The least direct gap is 3.67 eV. That is in the zone of the magnetic cell, which is twice as large as the crystal's primitive cell and folds its bands. On this structure r²SCAN's gap is 1.58 eV, and direct."]}, "run_times": {"this_calculation": ["The learned potential PET-OMat, first guess at the structure, which DFT may not use (36 atoms): 9 s on 4 vCPUs (Intel Xeon).", "Our DFT code, r²SCAN single point, 27 runs (spin-polarised): from 10 s (36 atoms, 32 k-points, light settings) to 78 s (72 atoms, 48 k-points) on 16 vCPUs, summing to 12 min.", "Our DFT code, r²SCAN single point, 2 runs (36 atoms): 22 s (6 k-points, spin-polarised) and 35 s (24 k-points, light settings) on 4 vCPUs.", "Our DFT code, r²SCAN relaxation, 2 runs (36 atoms, spin-polarised): 27 s (24 k-points, 6 steps) and 30 s (48 k-points, 5 steps) on 16 vCPUs (AMD EPYC).", "Our DFT code, B3LYP single point, 2 runs (72 atoms, 3 k-points, spin-polarised): 4.7 to 7.1 min each on 32 vCPUs.", "Our DFT code, B3LYP single point, 2 runs (36 atoms, 6 k-points, spin-polarised): 2.4 min each on 16 vCPUs (AMD EPYC).", "Our DFT code, PBEsol+U single point, 2 runs (72 atoms, 4 k-points, spin-polarised): 42 to 46 s each on 16 vCPUs.", "Our DFT code, PBEsol+U single point, 2 runs (36 atoms, 8 k-points, spin-polarised): 35 to 94 s each on 4 vCPUs (Intel Xeon).", "Our DFT code, PBEsol+U search for the lowest filling of the orbitals, 2 runs (spin-polarised, light settings): 44 s (36 atoms, 8 k-points) and 2.1 min (72 atoms, 4 k-points) on 4 vCPUs (Intel Xeon).", "Our DFT code, B3LYP relaxation (72 atoms, 3 k-points, spin-polarised, 9 steps): 40 min on 32 vCPUs (Intel Xeon).", "Our DFT code, B3LYP relaxation (36 atoms, 6 k-points, spin-polarised, 7 steps): 13 min on 16 vCPUs (AMD EPYC).", "Our DFT code, r²SCAN single point with band energies, 3 runs (72 atoms, 48 k-points, spin-polarised): from 2.8 min (bands at 36 k-points) to 5.0 min (bands at 56 k-points) on 16 vCPUs (Intel Xeon), summing to 11 min.", "Our DFT code, B3LYP single point with band energies (72 atoms, 4 k-points, bands at 3 k-points, spin-polarised): 19 min on 32 vCPUs (AMD EPYC).", "Together these used 49 vCPU-hours."]}}